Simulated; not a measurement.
{"formula": "RbHC4O4Cl6", "space_group": "C2/c", "property": "orbital make-up of the electronic states", "method": {"name": "r²SCAN+rVV10, with Löwdin's projections of the states", "program": "our DFT code", "known_error": "In our tests on 61 crystals, our DFT code and VASP agreed within 0.05 eV on a centre and 1 point on a share nine times in ten, but another choice of orbitals often changes a share by 10 to 60% of itself, and typically moves a centre by 0.1 eV, or by 0.3 for an early metal's d and 0.7 for a metal's p."}, "notes": ["Our DFT code projects the states on free atoms' orbitals, made orthogonal by Löwdin's method, and our own script averages over energy, so counts and shares are approximate.", "A shell's centre is the mean energy of the middle 80% of its filled states, over all its element's atoms, and its marks are the means around their 10% and 90% points. Its count includes its share of the bonds, so a formally empty shell has one too.", "Energies are from the valence-band top, and states are counted down to −12 eV, or −17 for Rb 4p. A shell may have gaps between its marks, so its centre is a mean and needn't be a level. Weight in a distant band can pull a mark far out, and the centre too.", "The shares of the highest filled and the lowest empty state are means over any states that are degenerate with them. Those within 0.3 eV can differ, since a flatter band nearby can outweigh that state.", "The rest of the states lies in shells that aren't named, such as most elements' outer s, or in no orbital, as between the atoms. Most metals' empty p shells aren't projected on, so their neighbours' counts and shares take in part of that weight.", "These states are calculated without spin–orbit coupling, which would split Rb 4p.", "The remaining notes are on the crystal's structure and ground state.", "The gap in r²SCAN+rVV10 is typically 20 to 30% too narrow, by our tests."], "caution": "Some of these results are doubtful; see the notes after them.", "structure": {"cell": {"a": 20.363, "b": 6.638, "c": 8.985, "beta": 108.34}, "sites": [["Rb", "4e", 0, 0.3528, 0.25], ["H", "4a", 0, 0, 0], ["C", "8f", 0.0746, 0.1732, 0.6619], ["C", "8f", 0.1394, 0.1731, 0.8131], ["O", "8f", 0.0452, 0.0026, 0.6251], ["O", "8f", 0.0577, 0.3342, 0.5942], ["Cl", "8f", 0.1188, 0.3272, 0.9552], ["Cl", "8f", 0.162, 0.0721, 0.3922], ["Cl", "8f", 0.21, 0.2809, 0.7667]], "relaxed_in": "r²SCAN+rVV10", "starting_structure": "a calculated one from the Materials Cloud three-dimensional crystals database, as copied in the data set Massive Atomic Diversity"}, "values": {"filled_shells": {"Rb 4p": {"electrons_per_atom": 6.0, "centre_eV": -8.16, "lower_mark_eV": -8.3, "upper_mark_eV": -7.3}, "H 1s": {"electrons_per_atom": 0.5, "centre_eV": -8.19, "lower_mark_eV": -11.3, "upper_mark_eV": -3.1}, "C 2p": {"electrons_per_atom": 2.0, "centre_eV": -5.91, "lower_mark_eV": -10.1, "upper_mark_eV": -2.9}, "O 2p": {"electrons_per_atom": 4.7, "centre_eV": -3.03, "lower_mark_eV": -7.3, "upper_mark_eV": -0.3}, "Cl 3p": {"electrons_per_atom": 5.0, "centre_eV": -2.16, "lower_mark_eV": -6.0, "upper_mark_eV": -0.6}}, "shares_within_0.3_eV_of_the_valence_band_top_percent": {"O 2p": 64, "Cl 3p": 29, "C 2p": 5, "the rest": 3}, "shares_within_0.3_eV_of_the_conduction_band_bottom_percent": {"C 2p": 31, "Cl 3p": 30, "O 2p": 15, "the rest": 24}, "shares_of_the_highest_filled_state_percent": {"O 2p": 58, "Cl 3p": 31, "C 2p": 8, "the rest": 4}, "shares_of_the_lowest_empty_state_percent": {"C 2p": 35, "Cl 3p": 29, "O 2p": 15, "the rest": 21}}, "ground_state": {"method": "r²SCAN+rVV10", "program": "our DFT code", "energy_above_hull_meV_per_atom": 138, "magnetic_order": "none"}, "notes_on_the_results": {"notes": ["What a shell has below the lowest energy that is counted, as in the 2s bands of N, O and F, is left out, so its count can be short. That limit may run through a band here, so the marks and centres of H 1s and C 2p may depend on it.", "The highest energy at which Rb 4p holds most of the states is −8.00 eV, and the next band begins 0.45 eV above that."]}, "run_times": {"this_property": ["Our DFT code, r²SCAN+rVV10 single point with density of states (32 atoms, 48 k-points, 567-point k-mesh for the density of states): 82 s on 16 vCPUs (AMD EPYC)."]}}